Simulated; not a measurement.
{"formula": "BaCaMgAs2", "space_group": "Cmc2_1", "property": "second-order optical susceptibility", "method": {"name": "r²SCAN perturbation theory to third order, for the electrons at low frequency with the ions held, on the structure from r²SCAN+rVV10", "program": "The DFT code, with our own scripts for the figures over directions", "known_error": "In our tests on CdTe, ZnGeP₂, GaAs and ZnO, whose gaps in r²SCAN are under 1.5 eV, the largest entries were 1.2, 1.2, 1.35 and 3.2 times those measured with infrared light (ZnO's by Zu et al., arXiv:2304.14532), and a smaller entry was far rougher."}, "notes": ["The response has local fields but no excitons, and keeps r²SCAN's own gap, which is about 1.0 eV on its k-mesh, though a mesh can miss the band edges.", "d is half of χ⁽²⁾, in Voigt's notation with x, y and z along a, b and c. Symmetry, and Kleinman's at low frequency, gives the entries that aren't listed, and all change sign in the inverted crystal.", "A powder's d is Kurtz and Perry's root mean square over orientations, which ignores phase matching. The largest d is a size, without its sign."], "caution": "The crystal's structure or ground state is in some doubt; see the notes after the results.", "structure": {"cell": {"a": 4.451, "b": 17.702, "c": 7.095}, "sites": [["Ba", "4a", 0, 0.1983, 0], ["Ca", "4a", 0, 0.0257, 0.2939], ["Mg", "4a", 0, 0.4071, 0.127], ["As", "4a", 0, 0.1631, 0.5312], ["As", "4a", 0, 0.4455, 0.5034]], "relaxed_in": "r²SCAN+rVV10", "starting_structure": "a calculated one from the Open Quantum Materials Database"}, "values": {"powder_d_pm_per_V": 15.6, "largest_d_with_pump_and_harmonic_polarised_alike_pm_per_V": 32.7, "light_polarised_for_that_d": "along c", "d_pm_per_V": {"d33": -32.7, "d31": -7.97, "d32": 2.71}, "refractive_indices_for_light_polarised": {"along a": 2.844, "along b": 2.861, "along c": 2.827}, "miller_ratio_pm_per_V": 0.044}, "ground_state": {"method": "r²SCAN+rVV10", "program": "dft", "energy_above_hull_meV_per_atom": 0, "magnetic_order": "none"}, "notes_on_the_results": {"notes": ["Miller's ratio is the powder's d over the cube of the mean linear susceptibility. The run bounds its own numerical error at 0.06 pm/V in an entry of d.", "The remaining notes are on the crystal's structure and ground state.", "At its size, the gap in r²SCAN+rVV10 is typically 20 to 40% too narrow, by our tests, and can be under half the real one."]}, "run_times": {"this_property": ["r²SCAN DFPT Raman tensors and χ⁽²⁾ with their ground state (10 atoms, 36 k-points, 288-point k-mesh for the density and further k-points of its own for the field's response): 7.8 min on 16 vCPUs (AMD EPYC)."]}}